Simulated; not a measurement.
{"film": "amorphous In–Al oxide (In:Al = 2:1)", "defect": "one added H", "series": "Added H atoms in amorphous In–Al oxide (In:Al = 2:1), from site to site", "method": "Plane-wave PAW DFT in our DFT code, at the one k-point (¼, ¼, ¼) and at the film's own fixed lattice. r²SCAN found the structures, with the middle of a smooth cutoff at 330 eV in the searches and then at 540 eV. HSE06, DD-PBE0 and HISS are single points at those structures, at 510 eV. DD-PBE0 has 1/ε∞ = 0.284 of exact exchange, by the film's calculated ε∞, and HISS is a double range-separated hybrid. An even number of electrons was relaxed without spin, and then tested for a lower magnetic state in r²SCAN, but in the hybrids only at saddles with a narrow gap. \"HSE06, relaxed\" is no single point, but has each structure converged again in HSE06. At each charge DFT relaxed starting structures about the site, and for a full shell that stayed there a learned potential proposed more. The lowest form at the site was taken, which needn't be the lowest in the cell. Where hops were searched, it then settled, step by step, into any lower minimum that it reaches with its electrons kept, either over less than 0.2 eV or, if that minimum is no hop away, by a way no higher than its lowest hop. Values are for the settled form unless they say otherwise. H was searched throughout one sphere, of radius 3.5 Å about an O, so its forms lie at different places. At +1 it's a hydroxyl. At −1 it was searched as H⁻ on metal, and separately as a hydroxyl beside two electrons that metals trap within 4.2 Å of the H, and a level takes the lower of those in each method unless it says otherwise. That second search mostly began by drawing two metals together as the O between them made way, or by making room for a lone pair on any Sn, Sb or Ge. It had no learned potential, hops or settling, so how fast its form arises is unknown, and charge 0 wasn't started from it. A hop moves an O or H by over 1.5 Å to another site, or changes what an H is bonded to. It keeps any trapped electrons at every minimum and saddle on its way, and in r²SCAN has a barrier back of at least 0.15 eV. Its barrier is r²SCAN's highest saddle over the start, with no zero-point energy or correction for images. Where it has several, those within 0.1 eV of that one were tested too, and some lower ones, as where its prefactor is large. Its rate adds the waiting time over any of them that lengthens the wait by a quarter or more in some method. An untested one may still be the slowest. A rate is along that one way, and counts no time in any minimum but the start. A hop's end may fall further. A single hop may be undone, so these aren't the activation energies of diffusion. Climbing-image nudged elastic bands (NEBs) ran towards the likeliest neighbouring minima. A saddle was sought at each hump, and any that converged was relaxed down both sides, until saddles, or NEBs with no hump, joined the two ends, or a few rounds had run. The lowest hops found are given, with each sort of end in turn. Rates are from harmonic transition-state theory with quantum modes and no thermal expansion, times Skodje and Truhlar's tunnelling factor for a parabolic barrier. A prefactor is one saddle's rate divided by exp(−barrier/kT), so it includes the zero-point energy, which the barrier leaves out. Every method's rate has r²SCAN's prefactor, in which any other mode within 15 cm⁻¹ of zero counts as 15. The modes are the whole cell's, at the lower cutoff. Structures and charges are r²SCAN's. A metal counts as bonded to O and to H within 2.65 and 2.45 Å for In and 2.35 and 2.2 Å for Al. A bond to O is broken or made if it passes that by 0.15 Å on both sides. Coordinates are in Å from the O, the vacant site, the H or the middle of two H.", "film's_making": "The film is modelled by 6 cubic and periodic cells of 150 atoms, with no surface and no hydrogen of their own. They're fully oxidised (In at +3, Al at +3), so no cation dopes them, and they have no carriers. A learned potential cooled each from a melt, at 30 K/ps from 1,900 to 700 K, at no pressure. Its cations began mixed at random, and cells so small can't show whether they would separate. r²SCAN relaxed the cells to zero pressure, though a cube keeps a shear stress, mostly of 1 to 2 GPa, and aged them: it put a vacancy (neutral, and +2) or a proton at each O, or a hydride beside each metal atom, relaxed, undid that and relaxed again, and kept forms that were over 0.04 eV lower with no O–O or metal–metal bond. A wider search can still find lower ones. A sputtered or ALD film isn't made so, and its structure may differ.", "known_errors": "A random sample of defects was repeated, across some tens of amorphous oxides of In or Sn with various other cations. At the same structures, 55 r²SCAN barriers differed in VASP by 0.04 eV (root mean square; 5% of their mean). Against the RPA at the same structures, 227 barriers differed by 14% of their mean in r²SCAN, 8% in HSE06, 7% in DD-PBE0 and 18% in HISS (root mean squares). On average r²SCAN's were 7% lower, and HISS's 7% higher. The following tests are of the same methods in amorphous In–Ga–Zn oxides, and not in this film. At 34 sites r²SCAN's search was repeated with twice the effort and another seed. Of their 50 lowest barriers, 37 stayed within 0.05 eV. The rest moved by a median of 24%, and three several-fold, mostly as the defect began in another form. At the full cutoff and with opposite finite differences, 12 hops' r²SCAN prefactors moved by 0.08 of a decade (root mean square; 20%), but the harmonic approximation itself wasn't tested. Converged again in cells eight times as large, in r²SCAN at the lower cutoff, 61 barriers moved by 0.10 eV (root mean square; 12% of their mean), and most where the defect rearranges the film widely. Nine more had saddles whose filled level lay over r²SCAN's conduction edge or within 0.3 eV of it, and at least four of those ionised. Even with their electrons kept at the defect, the nine fell by 25% on average (17% in HSE06 at those structures), and two by over 75%. ", "lab_check": "Nothing that this method gives for defects in this film has been checked against measurements. Against six measured amorphous oxides with Sn or Mg, HSE06's gaps were on average 31% too narrow, and HISS's and DD-PBE0's 12 and 15% off (root mean squares). What follows is of the same method in oxides of In, Ga and Zn alone. We found no measurement of single hops in a film, or of H⁻'s, so only H⁺'s long-range diffusion was tested. For H⁺ in crystalline In₂O₃, HSE06's diffusivity at 450 °C was 6 times the measured one, within our bar of 30 times, but its activation energy was 44% (0.21 eV) too high, which misses our bar of 25%. In amorphous InGaZnO₄, HSE06's diffusivity (a geometric mean of eight cells) was off from four measured ones by a factor of 12 (from the logarithms' root mean square), within the bar of 30, being about 12 times too low at 100 °C and 19 times too high at 400. Its activation energy was 54% (0.44 eV) over the slope through those four, which misses the bar of 25%, and the other methods' were 46 to 68% over. The search was widened after the first comparison, in which HSE06 had a factor of 14 and 61%. The four are from one study, by way of a later paper's figure, of films rich in H whose ratio we took to be 1:1:1, and don't lie on one line: deuterium's slope up to 200 °C is 0.89 eV, and H's from 300 °C is 1.29. In crystalline ZnO, where we set no bar as measured slopes disagree, HSE06's diffusivity at 300 °C was about 85 times two measured ones, which traps may lower. Models of films' anneals and transistors' drift that were built on like calculations have missed their tests against measurements.", "cell": {"atoms": "In40 Al20 O90", "side_Å": 12.43, "film's_density_g/cm³": 5.73}, "site": "cell 3, site 121, an O that was chosen at random, apart from its cell's others", "charges": [{"charge": "+1", "start": {"hydrogen_is": "a hydroxyl", "hydrogen": [{"nearest_O_Å": 0.975, "next_O_Å": 2.54, "between_those_O_Å": 3.46, "nearest_O's_metals": "In at 2.25 Å (6 O), In at 2.29 Å (5 O), In at 2.41 Å (6 O)", "Bader_charge_e": 0.58}]}, "search": "17 relaxations at neighbouring places, 38 NEBs and 49 saddles", "hops": [{"hop": "the proton moves to another O", "saddles_on_the_way": 2, "H_moves_Å": [3.23], "film's_change": {"furthest_move": "O by 0.41 Å"}, "saddle": {"its_unstable_mode_moves_most": "H", "hydrogen": [{"nearest_O_Å": 1.18, "next_O_Å": 1.28, "between_those_O_Å": 2.39, "nearest_O's_metals": "In at 2.12 Å (5 O), In at 2.17 Å (5 O), In at 2.35 Å (5 O)", "Bader_charge_e": 0.58}], "atoms_within_3.5_Å_of_the_moving_H_xyz": "H 0.00 0.00 0.00; O -1.06 0.18 0.49; O 1.19 0.36 -0.31; In 0.09 2.00 0.78; In -1.70 0.20 -1.78; O -1.13 -1.74 -1.40; In 2.12 -1.25 0.72; In -1.57 -1.48 1.70; O 0.36 -2.39 1.94; O -0.25 1.37 -2.80; O 0.25 3.15 -0.93; In 1.84 1.35 -2.39; O 1.31 2.01 2.44; O 1.77 -2.92 -0.53", "imaginary_wavenumber_cm⁻¹": 935}, "end": {"hydrogen_is": "a hydroxyl", "hydrogen": [{"nearest_O_Å": 0.979, "next_O_Å": 2.02, "between_those_O_Å": 2.67, "nearest_O's_metals": "In at 2.14 Å (5 O), In at 2.20 Å (5 O), In at 2.63 Å (5 O)", "Bader_charge_e": 0.58}]}, "end_over_the_start_eV": {"r²SCAN": 0.53, "HSE06": 0.52, "DD-PBE0": 0.52, "HISS": 0.54, "HSE06, relaxed": 0.47}, "barrier_eV": {"r²SCAN": 0.72, "HSE06": 0.75, "DD-PBE0": 0.77, "HISS": 0.86, "HSE06, relaxed": 0.74}, "barrier's_range_across_methods": {"eV": 0.14, "percent_of_their_mean": 18}, "zero-point_change_eV": -0.13, "other_saddles_that_slow_it": [{"over_r²SCAN's_highest_eV": {"r²SCAN": -0.15, "HSE06": -0.24, "DD-PBE0": -0.27, "HISS": -0.4}, "imaginary_wavenumber_cm⁻¹": 465, "zero-point_change_eV": -0.01, "prefactor_THz": {"100 °C": 8.1, "250 °C": 7.9, "400 °C": 7.9}}], "rates": {"100 °C": {"prefactor_THz": 510.0, "log10_of_the_rate_per_second": {"r²SCAN": 4.7, "HSE06": 4.6, "DD-PBE0": 4.2, "HISS": 3.1, "HSE06, relaxed": 4.7}, "range_in_decades": 1.7, "H's_rate_over_D's": 2.9}, "250 °C": {"prefactor_THz": 160.0, "log10_of_the_rate_per_second": {"r²SCAN": 7.0, "HSE06": 6.9, "DD-PBE0": 6.7, "HISS": 5.9, "HSE06, relaxed": 7.0}, "range_in_decades": 1.1, "H's_rate_over_D's": 2.2}, "400 °C": {"prefactor_THz": 86.0, "log10_of_the_rate_per_second": {"r²SCAN": 8.3, "HSE06": 8.2, "DD-PBE0": 8.1, "HISS": 7.5, "HSE06, relaxed": 8.3}, "range_in_decades": 0.8, "H's_rate_over_D's": 1.9}}, "notes": ["Its rates, and H's over D's (in r²SCAN), count the other saddle given too, while the barrier and the prefactor beside them are those of r²SCAN's highest alone. A height over it is from single points at both saddles, as the search left them, with spin tested only at a narrow gap. Relaxed HSE06 takes HSE06's."]}, {"hop": "the proton moves to another O", "saddles_on_the_way": 2, "H_moves_Å": [3.77], "film's_change": {"furthest_move": "O by 0.61 Å", "move_over_0.5_Å": "1 O and 1 In", "bonds_broken": "2 In–O and 1 Al–O", "bonds_made": "1 In–O"}, "saddle": {"its_unstable_mode_moves_most": "H", "hydrogen": [{"nearest_O_Å": 1.161, "next_O_Å": 1.33, "between_those_O_Å": 2.49, "nearest_O's_metals": "Al at 1.85 Å (5 O), In at 2.14 Å (6 O), In at 2.37 Å (5 O)", "Bader_charge_e": 0.6}], "atoms_within_3.5_Å_of_the_moving_H_xyz": "H 0.00 0.00 0.00; O 0.33 -0.56 -0.96; O -0.18 0.71 1.11; In 0.42 2.15 -0.65; Al 2.16 -0.63 -0.73; In -0.84 -2.30 -0.54; In 0.65 -0.84 2.40; O 2.31 1.18 -0.66; O -1.68 1.81 -1.12; O 2.49 -0.62 1.08; O -2.42 -1.38 0.59; O 0.39 -2.57 1.18; In -2.95 0.59 0.15; In -0.25 -0.39 -3.25; O 0.33 1.58 -2.90", "imaginary_wavenumber_cm⁻¹": 775}, "end": {"hydrogen_is": "a hydroxyl", "hydrogen": [{"nearest_O_Å": 0.993, "next_O_Å": 1.71, "between_those_O_Å": 2.69, "nearest_O's_metals": "In at 2.17 Å (5 O), In at 2.31 Å (5 O), In at 2.39 Å (6 O)", "Bader_charge_e": 0.59}]}, "end_over_the_start_eV": {"r²SCAN": 0.54, "HSE06": 0.55, "DD-PBE0": 0.55, "HISS": 0.56, "HSE06, relaxed": 0.54}, "barrier_eV": {"r²SCAN": 1.01, "HSE06": 1.06, "DD-PBE0": 1.08, "HISS": 1.16, "HSE06, relaxed": 1.07}, "barrier's_range_across_methods": {"eV": 0.15, "percent_of_their_mean": 14}, "zero-point_change_eV": -0.12, "rates": {"100 °C": {"prefactor_THz": 70.0, "log10_of_the_rate_per_second": {"r²SCAN": 0.2, "HSE06": -0.5, "DD-PBE0": -0.8, "HISS": -1.9, "HSE06, relaxed": -0.6}, "range_in_decades": 2.0, "H's_rate_over_D's": 3.6}, "250 °C": {"prefactor_THz": 25.0, "log10_of_the_rate_per_second": {"r²SCAN": 3.6, "HSE06": 3.2, "DD-PBE0": 3.0, "HISS": 2.2, "HSE06, relaxed": 3.1}, "range_in_decades": 1.4, "H's_rate_over_D's": 2.6}, "400 °C": {"prefactor_THz": 14.0, "log10_of_the_rate_per_second": {"r²SCAN": 5.6, "HSE06": 5.2, "DD-PBE0": 5.0, "HISS": 4.4, "HSE06, relaxed": 5.1}, "range_in_decades": 1.1, "H's_rate_over_D's": 2.2}}}, {"hop": "the proton moves to another O", "saddles_on_the_way": 1, "H_moves_Å": [1.98], "film's_change": {"furthest_move": "O by 0.38 Å"}, "saddle": {"its_unstable_mode_moves_most": "H", "hydrogen": [{"nearest_O_Å": 1.206, "next_O_Å": 1.32, "between_those_O_Å": 2.43, "nearest_O's_metals": "Al at 1.76 Å (4 O), In at 2.21 Å (6 O), In at 2.58 Å (6 O)", "Bader_charge_e": 0.6}], "atoms_within_3.5_Å_of_the_moving_H_xyz": "H 0.00 0.00 0.00; O 0.44 -0.55 0.98; O -0.89 0.00 -0.98; In -0.61 -2.03 -0.28; Al -0.45 0.18 2.31; O -1.41 1.47 1.61; O 1.32 -1.77 -1.56; In -2.51 1.19 -0.16; O 2.14 1.78 -1.01; In 2.71 -0.10 -1.69; In -0.70 0.79 -3.22", "imaginary_wavenumber_cm⁻¹": 1246}, "end": {"hydrogen_is": "a hydroxyl", "hydrogen": [{"nearest_O_Å": 0.973, "next_O_Å": 2.43, "between_those_O_Å": 2.97, "nearest_O's_metals": "Al at 1.79 Å (4 O), In at 2.31 Å (6 O), In at 2.51 Å (6 O)", "Bader_charge_e": 0.61}]}, "end_over_the_start_eV": {"r²SCAN": 0.51, "HSE06": 0.55, "DD-PBE0": 0.56, "HISS": 0.6, "HSE06, relaxed": 0.54}, "barrier_eV": {"r²SCAN": 1.08, "HSE06": 1.15, "DD-PBE0": 1.18, "HISS": 1.3, "HSE06, relaxed": 1.14}, "barrier's_range_across_methods": {"eV": 0.22, "percent_of_their_mean": 19}, "zero-point_change_eV": -0.13, "rates": {"100 °C": {"prefactor_THz": 1400.0, "log10_of_the_rate_per_second": {"r²SCAN": 0.5, "HSE06": -0.4, "DD-PBE0": -0.8, "HISS": -2.5, "HSE06, relaxed": -0.2}, "range_in_decades": 3.0, "H's_rate_over_D's": 7.2}, "250 °C": {"prefactor_THz": 250.0, "log10_of_the_rate_per_second": {"r²SCAN": 4.0, "HSE06": 3.4, "DD-PBE0": 3.0, "HISS": 1.8, "HSE06, relaxed": 3.5}, "range_in_decades": 2.1, "H's_rate_over_D's": 3.5}, "400 °C": {"prefactor_THz": 120.0, "log10_of_the_rate_per_second": {"r²SCAN": 6.0, "HSE06": 5.5, "DD-PBE0": 5.2, "HISS": 4.3, "HSE06, relaxed": 5.6}, "range_in_decades": 1.7, "H's_rate_over_D's": 2.6}}}]}, {"charge": "−1", "start": {"hydrogen_is": "H on metal", "hydrogen": [{"nearest_O_Å": 2.303, "its_metals": "In at 1.76 Å (5 O), In at 2.12 Å (5 O)", "Bader_charge_e": -0.4}]}, "search": "22 relaxations at neighbouring places, 13 NEBs and 18 saddles", "ionising": "It can give electrons to the conduction band, as it becomes a hydroxyl. In r²SCAN the lowest such way found has its top 0.62 eV over the start. That is only an upper bound, and has no rate, since the band lies well over its true edge at this k-point. That way is lower than any hop that was found at this charge, so in r²SCAN it would probably ionise first.", "hops": [{"hop": "H moves among the metals", "saddles_on_the_way": 1, "H_moves_Å": [2.69], "film's_change": {"furthest_move": "O by 0.86 Å", "move_over_0.5_Å": "2 O", "bonds_broken": "3 In–O"}, "saddle": {"its_unstable_mode_moves_most": "H", "hydrogen": [{"nearest_O_Å": 2.382, "its_metals": "In at 2.01 Å (5 O), In at 2.41 Å (5 O)", "Bader_charge_e": -0.45}], "atoms_within_3.5_Å_of_the_moving_H_xyz": "H 0.00 0.00 0.00; In 0.65 -0.42 -1.85; O 0.61 2.26 -0.43; In 1.03 1.47 1.61; O -0.82 -1.97 -1.13; In 0.64 -2.34 0.62; O 2.11 -1.27 -0.50; O -0.54 0.49 2.74; In -1.35 2.50 -1.00; O 2.70 0.24 1.59; In -2.86 -1.49 -0.81; O -2.77 1.12 -1.55; O -3.08 -0.72 1.22", "imaginary_wavenumber_cm⁻¹": 286}, "end": {"hydrogen_is": "H on metal", "hydrogen": [{"nearest_O_Å": 2.468, "its_metals": "In at 1.82 Å (5 O), In at 1.98 Å (4 O)", "Bader_charge_e": -0.44}]}, "end_over_the_start_eV": {"r²SCAN": 0.48, "HSE06": 0.38, "DD-PBE0": 0.36, "HISS": 0.33, "HSE06, relaxed": 0.37}, "barrier_eV": {"r²SCAN": 0.96, "HSE06": 0.95, "DD-PBE0": 0.96, "HISS": 1.04, "HSE06, relaxed": 0.94}, "barrier's_range_across_methods": {"eV": 0.09, "percent_of_their_mean": 10}, "zero-point_change_eV": -0.05, "rates": {"100 °C": {"prefactor_THz": 36.0, "log10_of_the_rate_per_second": {"r²SCAN": 0.5, "HSE06": 0.8, "DD-PBE0": 0.6, "HISS": -0.4, "HSE06, relaxed": 0.8}, "range_in_decades": 1.3, "H's_rate_over_D's": 1.7}, "250 °C": {"prefactor_THz": 25.0, "log10_of_the_rate_per_second": {"r²SCAN": 4.1, "HSE06": 4.3, "DD-PBE0": 4.2, "HISS": 3.4, "HSE06, relaxed": 4.3}, "range_in_decades": 0.9, "H's_rate_over_D's": 1.5}, "400 °C": {"prefactor_THz": 20.0, "log10_of_the_rate_per_second": {"r²SCAN": 6.1, "HSE06": 6.2, "DD-PBE0": 6.1, "HISS": 5.6, "HSE06, relaxed": 6.3}, "range_in_decades": 0.7, "H's_rate_over_D's": 1.4}}}, {"hop": "from H on metal to a hydroxyl", "saddles_on_the_way": 1, "H_moves_Å": [2.04], "film's_change": {"furthest_move": "In by 0.46 Å", "bonds_broken": "1 In–O"}, "saddle": {"its_unstable_mode_moves_most": "H", "hydrogen": [{"nearest_O_Å": 1.453, "its_metals": "In at 1.75 Å (4 O)", "Bader_charge_e": 0.02}], "atoms_within_3.5_Å_of_the_moving_H_xyz": "H 0.00 0.00 0.00; O 0.83 0.13 -1.19; In -1.01 -1.24 0.70; O 1.34 1.42 1.15; Al 2.26 0.89 -0.30; In -0.84 0.70 -2.30; In -0.46 2.42 1.26; O -0.26 -2.63 -1.00; O -2.34 -0.65 -1.49; O -1.03 2.59 -0.91; In 1.59 -1.71 -1.97; O 0.50 -2.81 1.47; O 3.09 -0.66 -0.64; O 2.09 2.36 -1.31; O -2.06 1.50 2.36; O -0.32 -0.97 3.33", "imaginary_wavenumber_cm⁻¹": 957}, "end": {"hydrogen_is": "a hydroxyl", "hydrogen": [{"nearest_O_Å": 0.997, "next_O_Å": 2.28, "between_those_O_Å": 2.64, "nearest_O's_metals": "Al at 1.92 Å (5 O), In at 2.14 Å (6 O), In at 2.23 Å (6 O)", "Bader_charge_e": 0.48}], "trapped_electrons": {"of_the_highest_filled_level": "In with 4 O has 26% (and gains 0.83 e)"}}, "end_over_the_start_eV": {"r²SCAN": 0.59, "HSE06": 0.51, "DD-PBE0": 0.57, "HISS": 0.72, "HSE06, relaxed": 0.48}, "barrier_eV": {"r²SCAN": 1.1, "HSE06": 1.07, "DD-PBE0": 1.11, "HISS": 1.21, "HSE06, relaxed": 1.06}, "barrier's_range_across_methods": {"eV": 0.15, "percent_of_their_mean": 14}, "zero-point_change_eV": -0.03, "rates": {"100 °C": {"prefactor_THz": 83.0, "log10_of_the_rate_per_second": {"r²SCAN": -0.9, "HSE06": -0.5, "DD-PBE0": -1.0, "HISS": -2.4, "HSE06, relaxed": -0.4}, "range_in_decades": 2.1, "H's_rate_over_D's": 2.2}, "250 °C": {"prefactor_THz": 54.0, "log10_of_the_rate_per_second": {"r²SCAN": 3.1, "HSE06": 3.4, "DD-PBE0": 3.1, "HISS": 2.1, "HSE06, relaxed": 3.6}, "range_in_decades": 1.5, "H's_rate_over_D's": 1.7}, "400 °C": {"prefactor_THz": 45.0, "log10_of_the_rate_per_second": {"r²SCAN": 5.4, "HSE06": 5.6, "DD-PBE0": 5.4, "HISS": 4.6, "HSE06, relaxed": 5.7}, "range_in_decades": 1.1, "H's_rate_over_D's": 1.6}}, "notes": ["At the end, in r²SCAN, the highest filled level lies over the conduction edge or within 0.3 eV of it, so in a larger cell the band may take its electrons."]}]}], "note_on_the_runs": "A run of rough relaxations has up to four, with the time of all and the steps of the longest.", "run_times": ["rough r²SCAN relaxations of a search, in our DFT code, 12 runs (151 atoms): 87 to 1,012 s each on 4 vCPUs (AMD EPYC, Intel Xeon).", "rough r²SCAN bands, with their saddles and descents, in our DFT code, 51 runs (151 atoms): 169 to 3,606 s each on 4 vCPUs (AMD EPYC, Intel Xeon).", "r²SCAN saddle search and single point, in our DFT code, 6 runs (151 atoms): 232 to 475 s each on 8 vCPUs (AMD EPYC, Intel Xeon).", "single points in HSE06, DD-PBE0, HISS, with the search for lower states, in our DFT code, 10 runs (151 atoms): 452 to 1,789 s each on 16 vCPUs (AMD EPYC, Intel Xeon).", "HSE06 saddle search and single point, in our DFT code, 5 runs (151 atoms): 465 to 1,150 s each on 16 vCPUs (AMD EPYC, Intel Xeon).", "r²SCAN relaxation and single point, in our DFT code, 5 runs (151 atoms): 110 to 371 s each on 8 vCPUs (AMD EPYC, Intel Xeon).", "HSE06 relaxation and single point, in our DFT code, 5 runs (151 atoms): 298 to 365 s each on 16 vCPUs (AMD EPYC).", "the whole cell's rough r²SCAN force constants, by finite differences, in our DFT code, 8 runs (151 atoms): 137 to 183 s each on one H100.", "single points in r²SCAN, HSE06, DD-PBE0, HISS, with the search for lower states, in our DFT code, 2 runs (151 atoms): 58 to 70 s each on one H100."]}